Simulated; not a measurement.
{"material": "amorphous Si₅₀B₂₁La₁₇Sr₁₂ oxide", "nominal_atomic_percent": {"B": 7.81, "La": 6.32, "O": 62.83, "Si": 18.59, "Sr": 4.46}, "how_its_cells_were_made": "The learned potential PET-MAD-S 1.6 cooled 6 melts of about 100 atoms (starting temperature 3700 to 4400 K) at 100 to 120 K/ps, with its pressure corrected to DFT's, to 45% of their starting temperature, and then to 300 K in a few ps. VASP, in r²SCAN+rVV10 without spin, then relaxed each glass's atoms and volume at 0 K. Springs kept the hot anions from pairing. So fast a quench leaves more disorder than a real glass has, and the composition may really crystallise or unmix.", "cell": "Number 5 of 6. One cell's values scatter about the glass's.", "atoms_in_the_cell": {"B": 8, "La": 6, "O": 63, "Si": 19, "Sr": 4}, "structure": {"method": "A learned potential's quench, last relaxed in r²SCAN+rVV10 by our DFT code.", "cubic_cell_side_angstrom": 11.096, "positions_angstrom": {"B": [[3.85, 9.37, 7.46], [7.72, 9.98, 7.8], [3.97, 2.42, 3.58], [0.02, 7.45, 10.71], [8.69, 4.89, 9.47], [6.93, 8.42, 1.32], [0.86, 4.77, 6.31], [6.21, 5.05, 10.41]], "La": [[4.48, 9.96, 1.87], [5.91, 0.25, 5.47], [6.64, 2.18, 1.78], [8.8, 4.35, 4.61], [8.5, 5.61, 1.27], [2.02, 9.61, 10.03]], "O": [[1.38, 3.52, 9.04], [2.77, 2.14, 4.18], [1.06, 1.07, 5.87], [2.41, 5.4, 3.61], [7.61, 2.33, 5.67], [9.51, 9.86, 4.09], [4.23, 10.61, 10.05], [8.95, 0.73, 9.89], [4.72, 6.37, 3.97], [0.99, 9.55, 4.88], [6.39, 8.04, 4.94], [6.51, 4.28, 0.34], [2.57, 5.85, 9.69], [0.15, 8.13, 9.51], [8.43, 6.83, 6.33], [9.15, 5.56, 8.33], [10.63, 2.22, 1.47], [7.8, 2.64, 8.39], [7.21, 7.39, 0.4], [2.66, 10.09, 6.63], [4.14, 2.16, 9.54], [3.74, 10.06, 4.25], [3.42, 5.41, 1.09], [6.5, 7.14, 7.58], [2.77, 7.72, 5.24], [4.09, 3.51, 2.73], [0.33, 0.13, 2.93], [5.5, 2.46, 7.19], [8.2, 8.75, 2.13], [6.46, 9.64, 0.69], [3.65, 4.15, 7.9], [7.14, 4.61, 6.79], [1.59, 3.65, 1.87], [0.22, 8.59, 2.62], [5.09, 5.77, 10.13], [6.41, 1.21, 10.21], [5.9, 8.01, 2.38], [9.28, 4.21, 10.4], [2.78, 7.77, 2.69], [7.25, 5.26, 9.37], [8.01, 9.17, 8.79], [9.03, 0.15, 1.88], [8.01, 3.47, 2.74], [3.8, 7.84, 11.08], [7.0, 10.83, 3.47], [1.17, 7.53, 0.46], [0.03, 11.02, 0.24], [1.22, 0.25, 8.48], [2.22, 9.78, 1.3], [7.7, 9.49, 6.47], [1.56, 3.63, 5.97], [10.81, 5.19, 5.79], [5.05, 9.75, 7.06], [3.26, 1.47, 7.15], [4.6, 1.15, 0.93], [1.46, 5.54, 7.34], [0.15, 2.72, 3.97], [7.29, 0.2, 7.86], [10.34, 4.73, 2.61], [9.98, 6.98, 0.07], [3.37, 8.55, 8.34], [7.39, 6.05, 3.52], [5.07, 1.67, 3.76]], "Si": [[7.21, 7.94, 6.3], [0.1, 3.41, 2.46], [4.07, 2.61, 7.99], [1.39, 2.39, 4.97], [7.03, 2.98, 7.0], [4.78, 0.96, 10.44], [11.07, 9.82, 3.66], [2.6, 9.36, 5.1], [8.35, 10.14, 2.94], [1.95, 0.51, 7.12], [10.61, 0.58, 1.58], [1.59, 8.38, 1.76], [7.65, 1.18, 9.16], [2.25, 4.73, 8.57], [2.88, 4.52, 2.3], [7.64, 5.91, 7.65], [6.17, 7.06, 3.65], [3.67, 6.27, 10.82], [3.18, 6.8, 3.93]], "Sr": [[5.68, 8.46, 9.66], [10.92, 2.11, 9.92], [10.78, 7.23, 7.29], [9.07, 9.46, 10.86]]}}, "density": {"method": "The volume that VASP's r²SCAN+rVV10 gave after the learned potential's quench.", "known_error": "It was 4% from the measured density (root mean square) in 45 oxide glasses and dense films.", "g_per_cm3": 3.42}, "thermal_conductivity": {"method": "Calculated by the harmonic theory of Allen and Feldman, in r²SCAN+rVV10 without spin, by our plane-wave PAW DFT code. That relaxed the cell's atoms again at its volume, to 0.003 eV/Å, and found its force constants by perturbation theory, at 500 eV and Γ. They were interpolated to 4×4×4 wavevectors, with the long-ranged forces of the Born charges. A mode's diffusivity sums its couplings to the others by the heat flux, and we gave that sum's delta function a Gaussian's standard deviation of 1.4 meV, which is four spacings of the lower half of the modes. The modes have Bose–Einstein statistics, and the structure is frozen at every temperature. Anharmonicity, the long free paths of sound waves, any electrons' heat and a film's interfaces are left out.", "known_error": "It usually reads low, and it failed its check on films. For about 55 bulk oxide glasses at room temperature, it gave a median 0.8 of the measured value, and 0.65 to 1.1 for eight in ten. About a quarter of those were measured as diffusivities, which we multiplied by our own heat capacities. For 19 oxide and nitride films the median was 0.8 too, but that range was 0.5 to 1.6, and it predicted the changes between one laboratory's films no better than assuming none. In–Zn and In–Ga–Zn oxides read 0.45 to 0.75, and no oxide of Hf or Zr could be checked. Other temperatures are nearly unchecked, and the cold values can be much lower still, as Si₃N₄'s was at 100 K.", "at_300_k_w_per_m_k": 0.598, "along_x_y_and_z_at_300_k_w_per_m_k": [0.58, 0.606, 0.608], "by_temperature_w_per_m_k": {"100 K": 0.324, "150 K": 0.431, "200 K": 0.505, "250 K": 0.558, "300 K": 0.598, "400 K": 0.653, "500 K": 0.688, "600 K": 0.711}}, "dielectric_response": {"method": "Perturbation theory in r²SCAN+rVV10 by our DFT code, on a shifted 2×2×2 mesh, with the ions' part from the harmonic modes at Γ. One soft mode can dominate that part in a cell.", "known_error": "These weren't themselves checked against measurements. In 356 oxide cells both constants were a median 2% above those of a method in VASP, whose static constant erred by about 25% against measured oxides. That one was 1.6 to 1.8 times too high for five of nine films with much La or Zr, and only 0.4 to 0.6 of the four highest measured constants, those of Nb₂O₅, SrTa₂O₆, LaLuO₃ and a bismuth borate.", "electronic_dielectric_constant": 2.69, "static_dielectric_constant": 9.29, "mean_born_charges_e": {"B": 2.18, "La": 3.94, "O": -1.78, "Si": 3.23, "Sr": 2.46}}, "run_times": ["r²SCAN+rVV10 relaxation, perturbation theory with a field and Allen–Feldman sums in our DFT code (100 atoms): 513 s on 16 vCPUs (AMD EPYC)."]}